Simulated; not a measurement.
{"formula": "CaNi3Ga2", "space_group": "P6/mmm", "property": "optical response and colour of a metal", "method": {"name": "r²SCAN", "program": "dft", "known_error": "In our tests on 21 metals, its reflectance near 633 nm missed the measured one by 4 percentage points in the median, but by 19 to 28 in copper, TiN and AuAl₂, and in an earlier test by 38 in VN."}, "notes": ["The spectrum is that of independent particles, without local fields or spin–orbit coupling. The free electrons' damping isn't calculated, but taken as 0.1 eV. The transitions between bands are smeared by 0.1 eV, and their lifetimes, which would smooth peaks and dips, are left out.", "A reflectance is a flat surface's at normal incidence, and the colour is that of its mirror reflection in daylight. They and ε are means over polarisations. The film is free-standing and has that mean ε, and the sunlight is AM1.5G. The sphere is far smaller than the wavelength, and a value for a range is a mean over photon energy. The dip is the lowest clear local minimum from 390 to 750 nm, and its place is only rough.", "The lowest plasmon is taken as the first energy at which ε₁ rises through zero with an ε₂ under 2, or under 5 if that zero is sharp. The strongest peak of energy loss can lie far higher. Over 8 eV ε₁ often grazes zero, so the plasmon can be many eV wide, and another zero could have counted. Its energy hasn't been tested against measurement."], "values": {"unscreened_plasma_energy_of_free_electrons_eV": 4.89, "least_unscreened_plasma_energy_over_polarisations_eV": 2.65, "polarisation_of_plasmon_and_onset": "along c", "lowest_plasmon_eV": 14.77, "interband_onset_eV": null, "reflectance_percent": {"450 nm": 38, "550 nm": 57, "633 nm": 66, "650 nm": 68}, "permittivity_at_633_nm": {"ε1": -9.8, "ε2": 9.8}, "dip_in_reflectance": {"wavelength_nm": 400, "reflectance_percent": 34}, "interband_ε2": {"0.5 eV": 55, "0.75 eV": 49, "1 eV": 51, "1.25 eV": 30, "1.5 eV": 16, "2 eV": 9.1, "3 eV": 5.4, "5 eV": 6.0}, "plasmonic_quality_−ε1/ε2_at_633_nm": 1.0, "colour_CIELAB": {"L*": 80, "a*": 2, "b*": 19, "C*": 20}, "sunlight_absorbed_by_an_opaque_piece_percent": 36, "daylight_through_a_10_nm_film_percent": 45, "width_of_hyperbolic_range_eV": 0.0, "absorption_of_a_small_sphere_in_water_um2_per_um3": {"400 to 700 nm": 26, "700 to 1350 nm": 4.2}, "mean_interband_ε2_from_800_to_2500_nm": 41}, "structure": {"cell": {"a": 5.219, "c": 3.763}, "sites": [["Ca", "1a", 0, 0, 0], ["Ni", "3g", 0.5, 0, 0.5], ["Ga", "2c", "1/3", "2/3", 0]], "relaxed_in": "r²SCAN", "starting_structure": "a calculated one from the Open Quantum Materials Database"}, "ground_state": {"method": "r²SCAN", "program": "dft", "energy_above_hull_meV_per_atom": 0, "magnetic_order": "none"}, "notes_on_the_results": {"notes": ["The free electrons' plasma energy is 4.89 eV (2.6 across c and 7.6 along c). The plasmon is given for light polarised along c, where the crystal conducts best. That polarisation's ε₁ first rises through zero at 3.33 eV, but with an ε₂ of 7.0 that is too damped to count as a plasmon. The lowest zero that is sharp, or has little loss, is the plasmon at 14.77 eV.", "Up to 8 eV, the mean ε₂ of the transitions between bands has a local peak of 13 at 3.5 eV. For light polarised along c, the ε₂ of the transitions between bands is already over 1 at 0.3 eV, the lowest energy that is looked at, so no onset is given. A clear window, in which it stays under 1 just above the plasmon, is looked for only where the plasmon lies under 5 eV.", "At 633 nm, by axis, ε is −6.2 + 10i across c and −17 + 9.1i along c. Depending on the polarisation, it reflects 58% across c and 81% along c, a contrast of 23 points.", "Between 0.5 and 5 eV, a small sphere of it in water absorbs with its most prominent peak at 2.42 eV, where its cross-section for each volume is 33 μm² per μm³ and ε is −1.1 + 6.0i for the polarisation that absorbs most. By 5 eV that cross-section has risen further, to 86. The sphere's plasmon needs ε₁ near −3.5 and a small ε₂.", "From 2.52 eV to 3.33 eV, ε₁ is negative for one polarisation and positive for another, and that is the widest of several such stretches. But to count as hyperbolic it has to be larger in size than ε₂ in both, and no such range is 0.05 eV wide. Within that stretch it comes nearest at 2.92 eV, where ε is 4.4 + 5.1i across c and −4.5 + 5.4i along c."]}, "run_times": {"this_property": ["r²SCAN single point with independent-particle optics (6 atoms, 972 k-points, 95 bands, k·p interpolation between the k-points): 53 s on 4 vCPUs (AMD EPYC)."]}}